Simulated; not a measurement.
{"formula": "H5As3O10", "space_group": "P-1", "property": "relaxed structure and formation energy", "method": {"name": "r²SCAN+rVV10", "program": "dft", "known_error": "On layered crystals in our tests, it missed measured formation enthalpies by 0.08 eV per atom and volumes by 1.9% on average. Its competing phases and elements may have used one too. Put on one zero, their energies agreed within 0.13 meV per atom in nine of ten, but about one magnetic run in fifty ended in another state."}, "notes": ["The hull is built from a list of measured and predicted phases of these elements, in the same method. Most of those were relaxed by a learned potential and then loosely by DFT, which in a few left the potential's cell as it was.", "The formation energy leaves out zero-point energy, which matters with so much hydrogen.", "A label such as H1 counts that element's sites, in the structure's order.", "Our list of phases has no other structure of this formula, so none was compared.", "The gap in r²SCAN+rVV10 is typically 20 to 30% too narrow, by our tests."], "caution": "Some of these results are doubtful; see the notes after them.", "values": {"formation_energy_eV_per_atom": -1.202, "energy_above_hull_meV_per_atom": 0, "cohesive_energy_eV_per_atom": 3.94, "band_gap_eV": 4.18, "gap_is_direct": false, "least_direct_gap_eV": 4.22, "density_g_per_cm3": 3.63, "volume_Å3_per_atom": 9.92, "magnetic_order": "none", "dimensions_of_bonding": 2, "is_polar": false, "nearest_neighbours_Å": {"H–O": 0.98, "As–O": 1.68}, "neighbours": {"H1": "2 O at 1.20 Å (180° apart)", "H2": "1 O at 1.00 Å, facing 1 O at 1.64 Å (O–H···O 167°)", "H3": "1 O at 0.98 Å, facing 1 O at 1.82 Å (O–H···O 171°)", "As1": "6 O (2 at 1.76, 2 at 1.86 and 2 at 1.87 Å) [AsO₆ octahedron]", "As2": "4 O at 1.68 to 1.71 Å [AsO₄ tetrahedron, angles 104 to 120°]", "O1": "1 H at 1.20 Å and 1 As at 1.68 Å", "O2 and O4": "2 As at 1.69 to 1.87 Å (124 to 128° apart)", "O3 and O5": "1 H at 0.98 to 1.00 Å and 1 As at 1.71 to 1.76 Å"}, "lowest_mixture_of_other_formulas": [{"formula": "As2O5", "space_group": "P2_12_12_1", "share_of_atoms": 0.583, "formation_energy_eV_per_atom": -1.263, "structure_is_from": "the Materials Project"}, {"formula": "H2O", "space_group": "R-3", "share_of_atoms": 0.417, "formation_energy_eV_per_atom": -1.067, "structure_is_from": "the Materials Project"}], "energy_above_that_mixture_meV_per_atom": -21}, "measured": ["Measured at an unlisted temperature: a = 4.670 Å, b = 5.700 Å, c = 7.270 Å, α = 99.70°, β = 98.00° and γ = 99.80° (Jost et al., Acta Crystallographica 21, 808, 1966; COD 2310419). The relaxed volume is 3.6% smaller. In the measured cell, the relaxed fractional coordinates put every atom but H within 0.12 Å of its measured place, and every H within 0.42 Å. A measured place of H is often rough, above all where it was found with X-rays, which hardly see H and put it too near the atom that it is bonded to.", "Measured on (As2O5)3(H2O)5 (phase not stated): formation enthalpy -1007.5 kcal/mol (298 K).", "Measured: volume 10.29 Å³/atom (diffraction)."], "structure": {"cell": {"a": 4.666, "b": 5.645, "c": 7.128, "alpha": 100.49, "beta": 98.03, "gamma": 100.67}, "sites": [["H", "1a", 0, 0, 0], ["H", "2i", 0.2205, 0.6654, 0.8937], ["H", "2i", 0.439, 0.3009, 0.3293], ["As", "1f", 0.5, 0, 0.5], ["As", "2i", 0.1079, 0.2591, 0.7727], ["O", "2i", 0.0004, 0.794, 0.021], ["O", "2i", 0.1817, 0.735, 0.3979], ["O", "2i", 0.3228, 0.5515, 0.8169], ["O", "2i", 0.3341, 0.0633, 0.7229], ["O", "2i", 0.3096, 0.1986, 0.3945]], "relaxed_in": "r²SCAN+rVV10", "before_relaxation": {"source": "a calculated one from the Materials Project", "space_group": "P-1", "cell": {"a": 4.694, "b": 5.691, "c": 7.291, "alpha": 100.95, "beta": 95.54, "gamma": 101.8}, "sites": [["H", "1a", 0, 0, 0], ["H", "2i", 0.2186, 0.6593, 0.8972], ["H", "2i", 0.4597, 0.3045, 0.336], ["As", "1f", 0.5, 0, 0.5], ["As", "2i", 0.0958, 0.2529, 0.7689], ["O", "2i", 0.0232, 0.8036, 0.029], ["O", "2i", 0.1841, 0.7369, 0.3942], ["O", "2i", 0.3156, 0.5454, 0.8154], ["O", "2i", 0.3173, 0.0559, 0.7154], ["O", "2i", 0.3256, 0.2028, 0.4008]]}}, "notes_on_the_results": {"notes": ["A learned potential took the relaxation's first steps, and DFT finished it. Its relaxation looked for no distortion of lower symmetry, except any that an order of spins or orbitals brings. A separate calculation of its harmonic phonons, in the same method, gave an imaginary mode. That may mean that the crystal would distort at 0 K. These values are for the structure as given.", "Through its 6 O, As1 shares corners with 4 As (As–O–As 124 to 128°). Through its 4 O, As2 shares corners with 2 As (As–O–As 124 to 128°).", "The strongest bonds, judged by their lengths, form layers, and the shortest contact between those is H–O at 1.64 Å. Between atoms other than H it is O–O at 2.63 Å.", "The formation energy is relative to H₂ molecules, grey As and O₂ molecules.", "No moments survive from a start with parallel spins.", "The band gap is indirect, from a point near k = (0.07, 0.15, −0.46) to Γ. The least direct gap lies at Γ. Here k is in the reciprocal axes of the conventional cell."]}, "run_times": {"relaxation_and_ground_state": ["r²SCAN+rVV10 single point (18 atoms, 60 k-points, spin-polarised): 7 s on 16 vCPUs (AMD EPYC).", "r²SCAN+rVV10 relaxation, 2 runs (18 atoms): 11 s (240 k-points, 2 steps) and 20 s (60 k-points, 13 steps) on 16 vCPUs (AMD EPYC).", "r²SCAN+rVV10 single point with band energies, 2 runs (18 atoms, 60 k-points): 5 s (bands at 30 k-points) and 8 s (bands at 212 k-points) on 16 vCPUs (AMD EPYC).", "Together these used 14 vCPU-minutes."]}}